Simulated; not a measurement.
{"formula": "La2Ir2Si", "space_group": "C2/c", "property": "orbital make-up of the electronic states", "method": {"name": "r²SCAN, with Löwdin's projections of the states", "program": "our DFT code", "known_error": "In our tests on 61 crystals, our DFT code and VASP agreed within 0.05 eV on a centre and 1 point on a share nine times in ten, but another choice of orbitals often changes a share by 10 to 60% of itself, and typically moves a centre by 0.1 eV, or by 0.3 for an early metal's d and 0.7 for a metal's p."}, "notes": ["Our DFT code projects the states on free atoms' orbitals, made orthogonal by Löwdin's method, and our own script averages over energy, so counts and shares are approximate.", "A shell's centre is the mean energy of the middle 80% of its filled states, over all its element's atoms, and its marks are the means around their 10% and 90% points. Its count includes its share of the bonds, so a formally empty shell has one too.", "Energies are from the Fermi level, and states are counted down to −12 eV, or −17 for La 5d and Si 3p. A shell may have gaps between its marks, so its centre is a mean and needn't be a level. Weight in a distant band can pull a mark far out, and the centre too.", "Densities of states are of both spins, and are converged to about 5%, except beside narrow peaks and in dips. Those at the Fermi level are averaged over about 0.1 eV, so beside a steep edge they take in its tail.", "The rest of the states lies in shells that aren't named, such as most elements' outer s, or in no orbital, as between the atoms. Most metals' empty p shells aren't projected on, so their neighbours' counts and shares take in part of that weight.", "The d shell of La is wide enough to take in part of the neighbours' states, so its weight in the filled states and at the Fermi level can be too high.", "The f shell of La is empty in the free atom, so its count is mixed in from other states, and its weight in the filled states and at the Fermi level depends much on the projection.", "These states are calculated without spin–orbit coupling, which would split Ir 5d."], "values": {"filled_shells": {"La 5d": {"electrons_per_atom": 2.2, "centre_eV": -2.76, "lower_mark_eV": -6.1, "upper_mark_eV": -0.5}, "La 4f": {"electrons_per_atom": 0.2, "centre_eV": -2.16, "lower_mark_eV": -4.1, "upper_mark_eV": -0.4}, "Ir 5d": {"electrons_per_atom": 8.0, "centre_eV": -2.88, "lower_mark_eV": -4.7, "upper_mark_eV": -1.3}, "Si 3p": {"electrons_per_atom": 2.7, "centre_eV": -3.62, "lower_mark_eV": -5.7, "upper_mark_eV": -0.7}}, "states_at_the_fermi_level_per_eV_per_atom": 0.59, "mean_states_per_eV_per_atom_in_ranges_from_the_fermi_level": {"−1.5 to 0 eV": 0.62, "−0.3 to 0 eV": 0.52, "0 to 0.3 eV": 0.65, "0 to 1.5 eV": 0.85}, "shares_at_the_fermi_level_percent": {"La 5d": 46, "Ir 5d": 21, "Si 3p": 13, "La 4f": 5, "the rest": 15}, "states_at_the_fermi_level_per_eV_per_atom_of_its_element": {"La 5d": 0.69, "La 4f": 0.077, "Ir 5d": 0.31, "Si 3p": 0.37}}, "structure": {"cell": {"a": 9.921, "b": 5.814, "c": 7.757, "beta": 103.7}, "sites": [["La", "8f", 0.1515, 0.1359, 0.1487], ["Ir", "8f", 0.1245, 0.3642, 0.5092], ["Si", "4e", 0, 0.598, 0.25]], "relaxed_in": "r²SCAN", "starting_structure": "a calculated one from the Alexandria database"}, "ground_state": {"method": "r²SCAN", "program": "our DFT code", "energy_above_hull_meV_per_atom": 56, "magnetic_order": "none"}, "notes_on_the_results": {"notes": ["Within 1.5 eV of the Fermi level the density of states, per eV and atom and averaged over about 0.1 eV, is highest (1.16) at +0.95 eV. Within 1.5 eV of the Fermi level it is lowest (0.25) at −0.45 eV."]}, "run_times": {"this_property": ["Our DFT code, r²SCAN single point with density of states (10 atoms, 245 k-points, 1,521-point k-mesh for the density of states): 78 s on 16 vCPUs (Intel Xeon)."]}}